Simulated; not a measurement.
{"material": "amorphous Si₇₅Zr₂₅ oxynitride with 56% N", "family": "silicate glasses and oxynitrides", "design": {"base": "Si", "second": "Zr", "second_percent": 25, "third": null, "third_percent": 0, "fourth": null, "fourth_percent": 0, "nitrogen": 56}, "nominal_atomic_percent": {"N": 34.15, "O": 26.83, "Si": 29.27, "Zr": 9.76}, "method": "One cell of this glass, which learned potentials quenched from the melt and DFT then relaxed. One cell's values scatter about the glass's. Springs kept the hot anions from pairing. So fast a quench leaves more disorder than a real glass has, and the composition may really crystallise or unmix. VASP then calculated the cells in r²SCAN+rVV10 at one k-point, without spin. A cell counts as relaxed if no force is over 0.15 eV/Å. A learned potential proposes how the ions follow a strain or a field, and directions in which it slides are pinned. That can leave one cell's modulus a fifth too high. The moduli are Voigt's averages, an upper bound. Neighbours are counted within 1.32 times the cation's usual distance to its three nearest anions, and their means are over the cations. The mean bond length averages each kind of bond's median. The formation energy is from the elements' crystals and molecules, whose runs had their own cutoff and k-meshes, with no correction. The electrons' responses are plain r²SCAN's. The spectrum is of independent electrons on a finer mesh, with the empty bands raised by HSE06's shift. Tauc's line is fitted where α is 30,000 to 200,000 per cm, and no gap is given where it ends well below the cells' lowest transitions. The index is at 633 nm, from ε∞ in a finite field, with that spectrum's dispersion.", "check_against_measurements": {"summary": "Against measurements on dense films and bulk glasses of oxides and oxynitrides, this method's mean error, and its root-mean-square error in a change, were: density 1% low and 5% (45 cases); Young's modulus 18% low and 21% (29 cases); index 1% high and 3% (34 cases); dielectric constant κ 3% low and 37% (76 cases); Tauc gap 13% low and 23% (31 cases, and 1 with no value). Over amorphous materials of all sorts, they were 1% high and 2% for 50 bond lengths, and 1% high and 13% for 53 coordination numbers. No formation energy or thermal conductivity was compared.", "properties": {"density": {"bar": "met", "least_change_taken_as_resolved": "12%"}, "Young's modulus": {"bar": "missed, with an error in a change of 21% (23% among films), against a bar of 11% and 64% for predicting no change", "least_change_taken_as_resolved": "26%"}, "refractive index": {"bar": "missed, with an error in a change of 4.1% among films, against a bar of 3.5% and 19% for predicting no change", "least_change_taken_as_resolved": "7%"}, "dielectric constant κ": {"bar": "missed, with an error in a change of 37% (45% among films), against a bar of 15% and 90% for predicting no change", "least_change_taken_as_resolved": "45%"}, "Tauc gap": {"bar": "missed, with an error in a change of 23%, against a bar of 9% and 39% for predicting no change", "least_change_taken_as_resolved": "26%"}, "mean bond length": {"bar": "missed, with an error in a change of 2.7% among films, against a bar of 2% and 22% for predicting no change", "least_change_taken_as_resolved": "4%"}, "mean coordination number": {"bar": "missed, with an error in a change of 13% (15% among films), against a bar of 10% and 69% for predicting no change", "least_change_taken_as_resolved": "17%"}}}, "atoms_in_the_cell": {"N": 34, "O": 27, "Si": 29, "Zr": 10}, "density_g_per_cm3": 3.655, "youngs_modulus_gpa": 156.702, "mean_coordination": 4.359, "mean_bond_length_angstrom": 1.847, "formation_energy_ev_per_atom": -1.986, "static_dielectric_constant": 10.733, "refractive_index": 2.049, "tauc_gap_ev": 3.663, "bulk_modulus_gpa": 112.37, "shear_modulus_gpa": 61.811, "electronic_dielectric_constant": 4.035, "hse06_gap_between_levels_at_gamma_ev": 3.441, "failures": [], "structure_from_the_learned_potential": {"cubic_cell_side_angstrom": 10.64, "positions_angstrom": {"N": [[7.925, 3.326, 4.948], [8.857, 4.583, 7.451], [7.483, 9.749, 3.046], [4.753, 6.749, 5.79], [2.846, 9.736, 9.06], [8.077, 10.342, 8.503], [5.844, 9.599, 9.984], [0.727, 8.769, 7.269], [3.225, 2.393, 8.16], [10.504, 2.816, 5.688], [5.663, 7.55, 8.101], [0.625, 1.175, 7.701], [3.931, 8.54, 3.914], [9.538, 1.133, 2.982], [10.436, 4.103, 1.997], [8.487, 10.494, 0.617], [1.948, 7.128, 5.354], [9.238, 6.999, 2.375], [7.887, 4.755, 2.047], [8.333, 3.071, 10.116], [3.8, 0.637, 3.276], [4.081, 4.979, 8.57], [5.729, 3.975, 0.626], [9.823, 5.862, 10.558], [5.638, 3.871, 3.609], [7.393, 7.437, 0.044], [2.886, 9.401, 1.246], [3.238, 5.661, 3.339], [1.289, 4.117, 8.41], [6.367, 9.196, 5.808], [4.822, 6.658, 10.24], [1.09, 0.452, 4.656], [10.606, 9.463, 2.185], [7.326, 1.987, 1.998]], "O": [[0.628, 10.24, 10.344], [7.451, 6.666, 6.162], [8.016, 2.368, 7.412], [1.499, 1.015, 2.11], [1.583, 7.655, 10.404], [9.423, 0.191, 6.222], [5.366, 0.893, 7.627], [3.374, 9.067, 6.498], [5.732, 6.299, 2.396], [5.437, 8.797, 1.974], [5.152, 3.106, 6.061], [1.214, 7.144, 2.746], [0.744, 4.995, 4.403], [10.128, 6.538, 6.298], [1.089, 2.244, 10.238], [2.138, 4.77, 0.528], [9.741, 8.539, 10.09], [6.362, 1.346, 10.216], [8.72, 7.134, 8.36], [2.176, 2.8, 4.11], [6.308, 1.173, 4.877], [3.588, 1.287, 0.565], [10.368, 8.396, 4.571], [2.616, 4.203, 6.14], [2.744, 7.179, 8.153], [6.572, 4.608, 8.791], [3.388, 1.153, 5.827]], "Si": [[2.875, 4.073, 7.85], [3.071, 0.339, 1.793], [3.501, 7.882, 5.369], [1.264, 3.693, 5.174], [0.147, 1.095, 6.017], [6.017, 7.905, 9.781], [5.368, 4.927, 9.877], [2.673, 1.182, 4.389], [9.975, 9.682, 0.61], [6.201, 4.712, 2.18], [2.021, 9.208, 10.474], [9.375, 5.434, 1.555], [6.312, 2.817, 4.767], [8.878, 7.137, 9.964], [8.887, 3.312, 6.314], [7.034, 2.686, 0.441], [0.456, 7.769, 5.901], [1.781, 6.183, 3.934], [7.287, 10.571, 9.986], [4.25, 6.679, 8.553], [4.312, 1.889, 6.899], [8.738, 6.211, 7.039], [0.311, 0.288, 3.087], [10.445, 7.975, 2.989], [2.388, 8.783, 7.744], [1.394, 2.375, 8.659], [8.114, 0.467, 2.239], [7.944, 3.667, 8.65], [6.126, 7.616, 6.433]], "Zr": [[7.275, 0.178, 6.638], [10.128, 10.134, 8.301], [4.339, 4.953, 4.831], [3.858, 7.589, 2.175], [8.832, 3.117, 3.038], [1.391, 3.136, 1.344], [7.249, 7.817, 2.117], [4.431, 0.429, 9.573], [1.15, 5.756, 9.847], [5.545, 9.963, 3.859]]}}, "structure_relaxed_by_dft": {"cubic_cell_side_angstrom": 10.618, "positions_angstrom": {"N": [[7.908, 3.318, 4.94], [8.846, 4.566, 7.442], [7.457, 9.713, 2.98], [4.716, 6.738, 5.784], [2.842, 9.727, 9.037], [8.047, 10.282, 8.463], [5.829, 9.579, 9.986], [0.71, 8.764, 7.252], [3.239, 2.376, 8.171], [10.49, 2.798, 5.684], [5.639, 7.55, 8.089], [0.64, 1.173, 7.698], [3.909, 8.526, 3.889], [9.512, 1.126, 2.994], [10.416, 4.096, 1.985], [8.498, 10.507, 0.585], [1.925, 7.121, 5.339], [9.233, 6.994, 2.341], [7.874, 4.756, 2.064], [8.336, 3.063, 10.098], [3.813, 0.668, 3.269], [4.082, 4.964, 8.543], [5.727, 3.964, 0.626], [9.803, 5.847, 10.52], [5.621, 3.851, 3.611], [7.378, 7.425, 0.055], [2.922, 9.425, 1.23], [3.226, 5.638, 3.343], [1.297, 4.11, 8.395], [6.346, 9.156, 5.757], [4.807, 6.637, 10.224], [1.1, 0.44, 4.656], [10.601, 9.456, 2.176], [7.316, 1.987, 1.989]], "O": [[0.64, 10.229, 10.316], [7.401, 6.618, 6.152], [7.994, 2.349, 7.397], [1.503, 1.027, 2.114], [1.613, 7.647, 10.431], [9.406, 0.186, 6.213], [5.36, 0.854, 7.609], [3.357, 9.058, 6.481], [5.705, 6.266, 2.413], [5.416, 8.741, 1.964], [5.159, 3.088, 6.073], [1.22, 7.137, 2.74], [0.724, 4.985, 4.397], [10.075, 6.537, 6.261], [1.094, 2.247, 10.244], [2.144, 4.786, 0.517], [9.732, 8.52, 10.072], [6.356, 1.34, 10.184], [8.682, 7.127, 8.337], [2.158, 2.794, 4.086], [6.29, 1.155, 4.872], [3.596, 1.347, 0.57], [10.33, 8.399, 4.552], [2.617, 4.187, 6.123], [2.717, 7.164, 8.145], [6.554, 4.575, 8.765], [3.365, 1.171, 5.828]], "Si": [[2.88, 4.05, 7.833], [3.08, 0.381, 1.785], [3.475, 7.876, 5.348], [1.255, 3.683, 5.167], [0.163, 1.083, 6.02], [5.999, 7.89, 9.772], [5.352, 4.912, 9.855], [2.669, 1.185, 4.38], [9.966, 9.673, 0.612], [6.184, 4.688, 2.185], [2.036, 9.206, 10.458], [9.36, 5.426, 1.541], [6.3, 2.799, 4.767], [8.852, 7.126, 9.94], [8.873, 3.295, 6.301], [7.027, 2.673, 0.43], [0.436, 7.765, 5.882], [1.766, 6.163, 3.928], [7.271, 10.533, 9.955], [4.233, 6.662, 8.532], [4.311, 1.873, 6.902], [8.703, 6.19, 7.023], [0.313, 0.29, 3.096], [10.425, 7.971, 2.973], [2.373, 8.775, 7.728], [1.386, 2.375, 8.66], [8.105, 0.465, 2.219], [7.933, 3.644, 8.627], [6.091, 7.596, 6.421]], "Zr": [[7.27, 0.158, 6.608], [10.111, 10.112, 8.318], [4.334, 4.94, 4.827], [3.817, 7.56, 2.147], [8.819, 3.112, 3.029], [1.423, 3.151, 1.365], [7.232, 7.762, 2.132], [4.417, 0.433, 9.564], [1.151, 5.765, 9.813], [5.522, 9.93, 3.827]]}}, "run_times": ["melt and quench on the learned potential PET-MAD-S 1.6 (with VASP's single points, to correct its pressure), 6 runs (97 to 100 atoms): 6,926 to 7,332 s each on 4 vCPUs (AMD EPYC).", "r²SCAN+rVV10 relaxation in VASP, 6 runs (97 to 100 atoms): 286 to 641 s each on 16 vCPUs (AMD EPYC, Intel Xeon).", "r²SCAN response to a field in VASP, 4 runs (100 atoms): 1,578 to 2,002 s each on 16 vCPUs (AMD EPYC).", "r²SCAN+rVV10 force constants in VASP, 4 runs (100 atoms): 482 to 658 s each on 16 vCPUs (AMD EPYC).", "r²SCAN+rVV10 elastic constants in VASP, 6 runs (97 to 100 atoms): 551 to 1,162 s each on 16 vCPUs (AMD EPYC, Intel Xeon).", "HSE06 levels in VASP, 4 runs (100 atoms): 131 to 230 s each on 16 vCPUs (AMD EPYC, Intel Xeon).", "r²SCAN optical spectrum in VASP, 4 runs (100 atoms): 516 to 805 s each on 16 vCPUs (AMD EPYC, Intel Xeon)."]}